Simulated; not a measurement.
{"series": "O adatoms on faces of Ir", "what_changes": "the face", "about": "These values are gathered from the members' own records, and the series may have further members that aren't given here. A pair of members is compared in the methods that have both. The methods disagree on it if two put it in opposite orders, each by more than any stated margin, and it's otherwise too close to tell if one is within that margin. Signs are counted likewise. A percentage is null where the mean size is within the margin. Agreement between methods doesn't show that they're right.", "quantities": [{"quantity": "barrier for hopping, in the easiest direction, in eV", "methods_and_checks": ["Plane-wave PAW in the DFT code. Sites and paths were searched on a learned potential that was corrected to each member's first method, and were converged in every semilocal one, while any hybrid's values are single points. A barrier for hopping is the highest saddle on the lowest route that was found from the adatom's lowest site to a copy of it, less that site's energy. On flat faces, mostly of metals, r²SCAN+rVV10's barriers have a median error of 26% against 87 measurements, which misses our mark of 20%."], "members": [{"member": "Ir(100)", "r²SCAN+rVV10": 0.31, "PBEsol": 0.316, "RPBE": 0.406}, {"member": "Ir(110)", "note": "Its own record lists a doubt.", "PBEsol": 0.879, "r²SCAN+rVV10": 0.843, "RPBE": 0.678}, {"member": "Ir(111)", "r²SCAN+rVV10": 0.584, "PBEsol": 0.541, "RPBE": 0.464}], "agreement": {"margin": 0.02, "all methods": {"on_each_member's_sign": {"agree": 3, "disagree": 0}, "on_each_pair's_order": {"agree": 3, "disagree": 0}}, "PBEsol against r²SCAN+rVV10": {"on_each_member's_sign": {"agree": 3, "disagree": 0}, "on_each_pair's_order": {"agree": 3, "disagree": 0}, "mean_difference": -0.000333, "mean_absolute_difference_as_percent_of_the_mean_size": 4.9, "mean_absolute_difference_in_changes_between_members_as_percent_of_their_mean_size": 14.8}, "RPBE against r²SCAN+rVV10": {"on_each_member's_sign": {"agree": 3, "disagree": 0}, "on_each_pair's_order": {"agree": 3, "disagree": 0}, "mean_difference": -0.063, "mean_absolute_difference_as_percent_of_the_mean_size": 21.9, "mean_absolute_difference_in_changes_between_members_as_percent_of_their_mean_size": 49.0}}}, {"quantity": "adsorption energy, in eV", "methods_and_checks": ["Plane-wave PAW in the DFT code. Sites and paths were searched on a learned potential that was corrected to each member's first method, and were converged in every semilocal one, while any hybrid's values are single points. An adsorption energy is from the clean slab and the free atom, and is negative where the atom binds. Against 26 measured adsorption energies of metal atoms, nearly all on metals, r²SCAN+rVV10's median error is 26% (0.53 eV; always guessing the measured median gives 15%), and it binds too strongly in 21. That misses our mark of 10%."], "members": [{"member": "Ir(100)", "r²SCAN+rVV10": -4.965, "PBEsol": -5.513, "RPBE": -4.607}, {"member": "Ir(110)", "note": "Its own record lists a doubt.", "PBEsol": -5.994, "r²SCAN+rVV10": -5.386, "RPBE": -5.065}, {"member": "Ir(111)", "r²SCAN+rVV10": -4.705, "PBEsol": -5.261, "RPBE": -4.295}], "agreement": {"margin": 0.02, "all methods": {"on_each_member's_sign": {"agree": 3, "disagree": 0}, "on_each_pair's_order": {"agree": 3, "disagree": 0}}, "PBEsol against r²SCAN+rVV10": {"on_each_member's_sign": {"agree": 3, "disagree": 0}, "on_each_pair's_order": {"agree": 3, "disagree": 0}, "mean_difference": -0.571, "mean_absolute_difference_as_percent_of_the_mean_size": 11.4, "mean_absolute_difference_in_changes_between_members_as_percent_of_their_mean_size": 8.8}, "RPBE against r²SCAN+rVV10": {"on_each_member's_sign": {"agree": 3, "disagree": 0}, "on_each_pair's_order": {"agree": 3, "disagree": 0}, "mean_difference": 0.363, "mean_absolute_difference_as_percent_of_the_mean_size": 7.2, "mean_absolute_difference_in_changes_between_members_as_percent_of_their_mean_size": 13.1}}}]}